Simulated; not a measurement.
{"formula": "C12H8Cl2MnN4", "space_group": "P2_1/c", "property": "electronic permittivity and Born charges", "method": {"name": "HSE06 perturbation theory, with the ions held, on the structure from r²SCAN+rVV10, in its magnetic order", "program": "dft", "known_error": "In our tests of HSE06 on 15 magnetic insulators, beside four in which it gave no value or didn't finish, the electronic permittivity was typically 6% from the measured one, and no crystal's mean error was much over 10%, except in two compounds of Eu, whose values were 20 and 51% too high, but no tested crystal was molecular or hydrogen-bonded or was made of layers or chains."}, "notes": ["The indices and the reflectance, at normal incidence, hold well below the gap and above the vibrations, and the polarisability is by Clausius and Mossotti's relation. A single permittivity is a mean over directions, and the single index and the reflectance follow from the mean electronic permittivity. The principal indices are listed lowest first, and the birefringence is their spread.", "Tensors have x along a and y in the plane of a and b, and a Born tensor is that of the atom at its site's listed position, with a row for each direction of the field. An element's sites are numbered in the structure's order.", "The structure's stability wasn't tested in HSE06.", "The remaining notes are on the crystal's structure and ground state.", "Without a U, the gap in r²SCAN+rVV10 of a compound with moments on an open d shell can be several times too narrow.", "r²SCAN+rVV10 can choose the wrong magnetic order, or give one to a crystal that really has none."], "values": {"electronic_permittivity": 2.89, "refractive_index": 1.7, "principal_refractive_indices": [1.553, 1.692, 1.845], "birefringence": 0.292, "reflectance_below_the_gap": 0.067, "electronic_polarisability_Å3_per_formula_unit": 28.7, "electronic_permittivity_tensor": [[2.52, 0, 0.31], [0, 2.86, 0], [0.31, 0, 3.29]], "born_charges_e": [{"site": "Mn", "mean": 2.35, "tensor": [[2.63, 0.2, 0.02], [-0.01, 2.11, 0.16], [-0.03, 0.41, 2.3]]}, {"site": "C1", "mean": 0.18, "tensor": [[0.03, -0.12, 0.09], [0, 0.24, 0.16], [0.18, -0.16, 0.26]]}, {"site": "C2", "mean": -0.28, "tensor": [[-0.13, 0.11, -0.18], [0.05, 0.01, 0.17], [-0.11, 0.28, -0.71]]}, {"site": "C3", "mean": 0.25, "tensor": [[0.08, -0.03, 0.11], [0.15, 0.31, 0.12], [0.05, -0.36, 0.34]]}, {"site": "C4", "mean": 0.23, "tensor": [[0.14, -0.03, 0.03], [0.04, 0.27, 0.19], [0.09, -0.07, 0.28]]}, {"site": "C5", "mean": -0.12, "tensor": [[0.01, 0.13, -0.03], [0.02, -0.22, -0.18], [-0.11, 0.15, -0.15]]}, {"site": "C6", "mean": 0.38, "tensor": [[0.32, -0.04, 0.16], [-0.01, 0.14, -0.09], [0.17, -0.23, 0.7]]}, {"site": "N1", "mean": -0.73, "tensor": [[-0.51, 0.02, -0.09], [0.1, -0.81, -0.14], [-0.07, -0.24, -0.87]]}, {"site": "N2", "mean": -0.61, "tensor": [[-0.53, 0, -0.1], [0, -0.56, 0.02], [-0.09, 0.09, -0.76]]}, {"site": "H1", "mean": 0.18, "tensor": [[0.2, -0.04, -0.01], [-0.01, 0.25, 0.01], [-0.04, -0.02, 0.1]]}, {"site": "H2", "mean": 0.19, "tensor": [[0.19, -0.02, -0.02], [0, 0.16, 0.03], [-0.02, -0.01, 0.22]]}, {"site": "H3", "mean": 0.15, "tensor": [[0.14, -0.06, 0.02], [-0.08, 0.15, -0.08], [-0.02, -0.06, 0.14]]}, {"site": "H4", "mean": 0.2, "tensor": [[0.18, -0.02, -0.01], [-0.02, 0.19, -0.01], [-0.02, 0.06, 0.25]]}, {"site": "Cl", "mean": -1.2, "tensor": [[-1.44, -0.08, 0.01], [0.03, -1.18, 0.19], [-0.01, 0.08, -0.97]]}]}, "structure": {"cell": {"a": 3.616, "b": 15.152, "c": 11.341, "beta": 90.49}, "sites": [["Mn", "2a", 0, 0, 0], ["C", "4e", 0.0384, 0.2188, 0.3383], ["C", "4e", 0.0912, 0.7423, 0.2722], ["C", "4e", 0.11, 0.6777, 0.3584], ["C", "4e", 0.115, 0.07, 0.2662], ["C", "4e", 0.139, 0.131, 0.3586], ["C", "4e", 0.2701, 0.1064, 0.4727], ["N", "4e", -0.0047, 0.0937, 0.1591], ["N", "4e", 0.3786, 0.0906, 0.5666], ["H", "4e", 0.0667, 0.2322, 0.9071], ["H", "4e", 0.1769, 0.6907, 0.7913], ["H", "4e", 0.2185, 0.6923, 0.4455], ["H", "4e", 0.1971, 0.0018, 0.2788], ["Cl", "4e", 0.495, 0.0886, 0.902]], "relaxed_in": "r²SCAN+rVV10", "starting_structure": "a measured one from the Crystallography Open Database"}, "ground_state": {"method": "r²SCAN+rVV10", "program": "dft", "energy_above_hull_meV_per_atom": 274, "magnetic_order": "antiferromagnetic"}, "notes_on_the_results": {"notes": ["The remaining notes are on the crystal's structure and ground state.", "Its volume ends 6% smaller than in the measured structure from which it began. The calculation leaves out thermal and zero-point expansion."]}, "run_times": {"this_property": ["HSE06 single point (108 atoms, 4 k-points, spin-polarised): 2.8 min on 16 vCPUs (Intel Xeon).", "HSE06 DFPT permittivity and Born charges with their ground state (108 atoms, 4 k-points, further k-points of its own for the field's response, spin-polarised): 33 min on 32 vCPUs (Intel Xeon).", "Together these used 18 vCPU-hours."]}}